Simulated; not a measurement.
{"material": "amorphous SiO₂/largely crystalline HfO₂ with an oxide layer of 50% Dy and 50% Ga", "family": "dipole layers between amorphous silica and largely crystalline hafnia", "design": {"dopant": "Ga", "codopant": "Dy", "share": 50}, "added_cations_1e14_per_cm2": {"Dy": 3.63, "Ga": 3.63}, "method": "Learned potentials made this structure. NEP89 quenched the two films, and PET-MAD relaxed them, and then, with every mass set to 25 u, melted the middle of the stack at 5000 K, held it at 3200 K for 4.5 ps, cooled it to 1400 K in 9 ps and then to 100 K, and relaxed it. r²SCAN in our DFT code at 500 eV (PAW, Γ point, dipole correction) then relaxed it for up to 12 steps, towards 0.12 eV/Å. Atoms tagged 0 stayed where the potentials put them, and those tagged 2 moved as one body. The undoped stacks' and crystalline oxides' values were calculated beforehand in our DFT code, with the same PAW files. A threshold shift is the vacuum step of a blank, which is the same stack with a layer of HfO₂, less this stack's. The learned potential is poor for open 4f shells, so it melted Y in place of Dy, and only the DFT relaxation tells the two apart. There Dy is trivalent, with its 4f electrons held in the core, so their levels are left out of the gap.", "check_against_measurements": "This method missed its check: for six elements, differences between mean shifts were 0.32 V off, where 0.25 was allowed and predicting no change gives 0.44. That supports a large change's direction, and not its size. The other quantities are unchecked. Measured with Dy alone, in other stacks: about −0.25 V from a 1 nm cap, of which an unknown share reached the interface (Van Elshocht et al., Journal of Vacuum Science and Technology B 27, 209, 2009). No measured shift was compared for Ga.", "limits": "There is no silicon channel, gate metal or fixed charge, and the layer was put at the interface by hand. The potentials have no explicit long-range electrostatics. PET-MAD's energies favour large dipoles more than r²SCAN's do, so it probably exaggerates differences between layers. The slab's free faces can set its gap. The melt's height is fixed by an assumed volume for each oxide, which the added thickness mostly repeats.", "note": "This is one small glass. Its step scatters from glass to glass by 0.6 to 1.2 V, depending on the layer, so only the mean of many is a prediction. A state's shares are as our DFT code divides it among the atoms, and another division would give other shares.", "caution": "Some of these results are doubtful; see the notes after them.", "zero_of_the_shifts": "The blank only adds HfO₂ to HfO₂, which should shift nothing, yet its vacuum step lies 0.26 ± 0.05 V from that of the stack with no layer, for an unknown cause. So the zero of these shifts is unsure by about that much, and those from the blank were mostly more negative than the measured ones. This layer's mean shift is negative from the blank and positive from the stack with no layer, so the calculation doesn't show which way it moves a threshold.", "threshold_shift_of_all_cells_V": {"mean": -0.204, "standard_error": 0.069, "cells": 127, "mean_from_the_stack_with_no_layer": 0.061}, "r2SCAN": {"vacuum_step_hafnia_less_silica_eV": -1.952, "slab_gap_eV": 4.058, "highest_filled_state_shares": {"O": 0.95, "Si": 0.0, "Hf": 0.04, "Dy": 0.0, "Ga": 0.0}, "lowest_empty_state_shares": {"O": 0.46, "Si": 0.01, "Hf": 0.5, "Dy": 0.02, "Ga": 0.02}, "threshold_shift_V": 0.36, "largest_force_left_eV_per_angstrom": 0.078, "dopants": {"Dy": {"effective_coordination_number": 5.3, "oxygen_bond_angstrom": 2.258, "share_of_its_oxygens_on_Si": 0.33, "share_of_its_oxygens_on_Hf": 0.61}, "Ga": {"effective_coordination_number": 3.85, "oxygen_bond_angstrom": 1.84, "share_of_its_oxygens_on_Si": 0.6, "share_of_its_oxygens_on_Hf": 0.33}}, "Si_O_Si_bridges": 42, "oxygens_on_one_Si": 12, "O_O_bonds": 0}, "structure_from_the_learned_potentials": {"cell_angstrom": [10.5, 10.5, 28.0], "elements": "O O O Si O Si O Si O O O Si Si O Si O Si O O Si O O O Si Si O O O Si Si O Si O Si O Si O Si O Si O O Si O Si O O O O Si O O O O O O O O O O Si O Si O Si O O O O O Si O O O O O Hf O Hf Hf Hf Hf O O O O Hf O O Hf O O Hf O O Hf O O Hf O O O Hf O O O O Hf O Hf Hf O O O Hf O Hf O Hf O Hf O O Hf O O O O O O O O O O Hf Hf O Hf O Hf O O Hf O O O Dy O O Ga Dy O O Dy Ga O O Ga O Ga O O Dy O", "tags": "00010110010111000001011011011100011010101001101101001010110000110101000111112111221121212222221222112111212122122211121211122221211211212212211211111111111111111111", "positions_angstrom": [[5.747, 2.725, 7.437], [1.735, 3.892, 5.468], [0.318, 4.396, 7.615], [6.235, 3.03, 8.938], [6.294, 5.914, 7.297], [4.459, 2.926, 11.203], [1.726, 3.936, 9.72], [0.259, 4.372, 5.987], [9.318, 0.576, 5.206], [7.071, 4.934, 12.046], [5.131, 6.697, 5.201], [2.666, 8.068, 11.535], [1.133, 5.149, 8.8], [2.618, 10.093, 15.326], [8.843, 1.992, 5.867], [10.344, 5.91, 5.584], [7.461, 5.685, 8.399], [9.013, 8.357, 5.846], [1.593, 8.544, 7.57], [7.586, 6.275, 11.412], [6.5, 4.325, 5.246], [5.278, 9.916, 10.813], [0.695, 2.254, 11.599], [5.953, 2.95, 5.848], [2.82, 7.85, 8.473], [6.984, 7.416, 12.482], [3.918, 0.04, 8.433], [0.029, 5.901, 9.703], [0.156, 6.205, 11.274], [4.818, 0.539, 9.776], [9.634, 3.344, 5.377], [9.035, 6.769, 6.048], [1.346, 0.962, 8.239], [1.505, 3.599, 11.282], [3.077, 3.688, 11.919], [6.416, 5.857, 5.668], [2.584, 9.358, 12.592], [2.049, 9.017, 6.088], [6.189, 1.469, 9.477], [10.226, 0.905, 8.27], [7.25, 6.462, 9.831], [4.352, 7.884, 7.54], [3.193, 3.701, 6.196], [2.286, 6.292, 8.601], [7.618, 7.263, 14.092], [0.735, 9.336, 5.23], [2.894, 8.453, 9.968], [3.796, 1.608, 10.529], [9.304, 1.963, 7.436], [9.715, 1.516, 11.302], [8.743, 6.346, 7.621], [9.842, 10.011, 7.543], [1.17, 7.401, 11.642], [4.4, 3.028, 5.283], [9.17, 6.568, 11.688], [3.531, 5.275, 6.677], [5.17, 3.772, 9.972], [5.538, 2.564, 12.331], [7.236, 1.981, 5.532], [2.794, 10.474, 6.195], [9.833, 9.723, 5.943], [7.792, 6.409, 5.093], [2.079, 9.098, 14.135], [8.558, 2.614, 11.263], [3.943, 6.858, 6.303], [9.821, 0.877, 9.818], [7.516, 4.09, 8.716], [3.832, 7.094, 12.05], [2.828, 7.73, 5.49], [3.059, 2.506, 7.318], [2.815, 0.906, 7.548], [9.397, 0.326, 12.364], [3.921, 7.952, 17.176], [2.236, 2.954, 19.268], [5.612, 2.886, 15.749], [1.83, 4.753, 15.165], [0.457, 5.753, 22.477], [7.812, 8.923, 14.218], [7.42, 1.61, 15.497], [0.424, 6.934, 18.762], [2.208, 8.418, 21.372], [7.456, 5.754, 22.477], [3.057, 2.246, 14.174], [5.74, 5.585, 18.991], [7.458, 7.006, 20.893], [5.691, 8.118, 19.244], [9.206, 8.417, 21.375], [2.182, 5.701, 18.713], [7.455, 4.282, 21.089], [5.704, 3.166, 21.379], [0.456, 9.533, 21.089], [9.205, 4.606, 22.904], [7.458, 0.502, 22.483], [7.454, 1.756, 20.901], [9.022, 6.583, 14.408], [0.456, 0.501, 22.483], [5.711, 9.855, 22.904], [2.206, 4.604, 22.906], [9.191, 4.311, 17.64], [5.663, 2.348, 19.094], [7.459, 9.535, 21.086], [4.077, 5.231, 17.019], [7.56, 1.593, 18.75], [9.083, 0.383, 15.48], [5.701, 1.798, 22.855], [3.283, 2.594, 16.999], [2.205, 7.046, 22.844], [2.451, 9.276, 17.44], [5.706, 7.049, 22.846], [3.955, 5.754, 22.475], [3.786, 1.66, 18.735], [3.953, 4.281, 21.086], [9.204, 9.853, 22.907], [9.208, 1.796, 22.855], [0.452, 1.764, 18.831], [1.942, 0.429, 18.523], [4.109, 1.407, 15.519], [2.204, 1.794, 22.857], [5.738, 4.884, 16.006], [5.704, 4.608, 22.901], [4.116, 6.658, 18.781], [8.02, 2.663, 17.106], [0.764, 4.866, 12.027], [2.204, 3.164, 21.382], [0.456, 7.006, 20.891], [3.957, 7.006, 20.891], [2.209, 9.852, 22.902], [0.42, 3.076, 17.312], [9.209, 7.047, 22.849], [7.48, 7.969, 17.16], [4.209, 0.158, 17.342], [0.456, 1.754, 20.9], [9.305, 8.21, 19.207], [5.815, 0.426, 14.822], [9.204, 3.166, 21.38], [2.127, 4.329, 17.196], [3.953, 1.755, 20.899], [5.709, 8.418, 21.372], [0.641, 8.281, 17.038], [3.958, 0.501, 22.482], [3.961, 9.534, 21.088], [9.171, 3.003, 19.291], [7.34, 6.756, 18.773], [0.456, 4.281, 21.089], [2.175, 8.235, 19.208], [0.224, 5.625, 17.049], [9.05, 9.426, 17.302], [4.467, 5.148, 14.228], [2.465, 7.532, 14.511], [7.3, 3.197, 12.423], [0.509, 6.662, 15.124], [9.19, 5.694, 19.068], [7.897, 2.768, 14.07], [5.963, 9.587, 12.808], [4.198, 6.941, 13.855], [7.067, 0.223, 17.368], [9.393, 0.518, 18.711], [3.048, 4.02, 13.972], [6.43, 6.565, 14.96], [9.442, 9.973, 13.938], [7.473, 5.221, 17.082], [4.926, 8.547, 14.311], [5.728, 9.05, 16.444], [0.44, 8.947, 14.217]]}, "structure_after_r2SCAN": {"cell_angstrom": [10.5, 10.5, 28.0], "elements": "O O O Si O Si O Si O O O Si Si O Si O Si O O Si O O O Si Si O O O Si Si O Si O Si O Si O Si O Si O O Si O Si O O O O Si O O O O O O O O O O Si O Si O Si O O O O O Si O O O O O Hf O Hf Hf Hf Hf O O O O Hf O O Hf O O Hf O O Hf O O Hf O O O Hf O O O O Hf O Hf Hf O O O Hf O Hf O Hf O Hf O O Hf O O O O O O O O O O Hf Hf O Hf O Hf O O Hf O O O Dy O O Ga Dy O O Dy Ga O O Ga O Ga O O Dy O", "tags": "00010110010111000001011011011100011010101001101101001010110000110101000111112111221121212222221222112111212122122211121211122221211211212212211211111111111111111111", "positions_angstrom": [[5.747, 2.725, 7.437], [1.735, 3.892, 5.468], [0.318, 4.396, 7.615], [6.232, 3.043, 8.93], [6.294, 5.914, 7.297], [4.434, 2.972, 11.155], [1.68, 3.928, 9.703], [0.259, 4.372, 5.987], [9.318, 0.576, 5.206], [7.028, 5.079, 12.063], [5.131, 6.697, 5.201], [2.676, 8.105, 11.478], [1.129, 5.16, 8.788], [2.631, 10.228, 15.18], [8.843, 1.992, 5.867], [10.344, 5.91, 5.584], [7.461, 5.685, 8.399], [9.013, 8.357, 5.846], [1.593, 8.544, 7.57], [7.595, 6.379, 11.386], [6.5, 4.325, 5.246], [5.273, 9.93, 10.781], [0.612, 2.306, 11.609], [5.953, 2.95, 5.848], [2.828, 7.843, 8.454], [7.056, 7.574, 12.435], [3.918, 0.04, 8.433], [0.027, 5.932, 9.669], [0.162, 6.256, 11.23], [4.813, 0.56, 9.759], [9.634, 3.344, 5.377], [9.035, 6.769, 6.048], [1.346, 0.962, 8.239], [1.458, 3.63, 11.267], [3.05, 3.736, 11.844], [6.416, 5.857, 5.668], [2.587, 9.435, 12.47], [2.049, 9.017, 6.088], [6.185, 1.489, 9.48], [10.226, 0.905, 8.27], [7.25, 6.502, 9.804], [4.352, 7.884, 7.54], [3.193, 3.701, 6.196], [2.298, 6.286, 8.601], [7.646, 7.367, 14.056], [0.735, 9.336, 5.23], [2.903, 8.482, 9.922], [3.793, 1.631, 10.512], [9.304, 1.963, 7.436], [9.632, 1.596, 11.255], [8.743, 6.346, 7.621], [9.842, 10.011, 7.543], [1.175, 7.443, 11.611], [4.4, 3.028, 5.283], [9.181, 6.63, 11.644], [3.531, 5.275, 6.677], [5.144, 3.805, 9.921], [5.524, 2.662, 12.29], [7.236, 1.981, 5.532], [2.794, 10.474, 6.195], [9.833, 9.723, 5.943], [7.792, 6.409, 5.093], [2.105, 9.206, 14.015], [8.482, 2.699, 11.151], [3.943, 6.858, 6.303], [9.806, 0.896, 9.812], [7.516, 4.09, 8.716], [3.822, 7.112, 11.985], [2.828, 7.73, 5.49], [3.059, 2.506, 7.318], [2.815, 0.906, 7.548], [9.197, 0.425, 12.311], [3.952, 8.091, 17.001], [2.251, 3.108, 19.08], [5.648, 2.995, 15.623], [1.855, 4.868, 15.045], [0.475, 5.908, 22.294], [7.877, 9.011, 14.258], [7.465, 1.748, 15.349], [0.443, 7.084, 18.584], [2.226, 8.572, 21.19], [7.474, 5.909, 22.294], [3.072, 2.357, 14.05], [5.747, 5.742, 18.852], [7.475, 7.161, 20.711], [5.707, 8.28, 19.059], [9.224, 8.572, 21.192], [2.191, 5.853, 18.571], [7.472, 4.437, 20.907], [5.721, 3.321, 21.196], [0.473, 9.687, 20.907], [9.222, 4.761, 22.722], [7.475, 0.656, 22.3], [7.472, 1.91, 20.719], [9.022, 6.631, 14.348], [0.474, 0.655, 22.301], [5.729, 10.009, 22.722], [2.224, 4.758, 22.724], [9.211, 4.459, 17.472], [5.682, 2.489, 18.911], [7.477, 9.69, 20.903], [4.091, 5.344, 16.906], [7.583, 1.733, 18.571], [9.165, 0.563, 15.362], [5.719, 1.953, 22.673], [3.312, 2.73, 16.826], [2.222, 7.201, 22.662], [2.478, 9.413, 17.261], [5.724, 7.204, 22.664], [3.973, 5.908, 22.292], [3.804, 1.801, 18.551], [3.97, 4.435, 20.904], [9.222, 10.007, 22.725], [9.226, 1.951, 22.673], [0.463, 1.894, 18.653], [1.956, 0.578, 18.322], [4.153, 1.533, 15.366], [2.221, 1.948, 22.675], [5.741, 4.989, 15.891], [5.721, 4.763, 22.718], [4.121, 6.808, 18.61], [8.041, 2.809, 16.948], [0.746, 4.917, 12.001], [2.222, 3.318, 21.199], [0.474, 7.16, 20.709], [3.974, 7.161, 20.709], [2.226, 10.006, 22.72], [0.428, 3.203, 17.14], [9.226, 7.202, 22.666], [7.506, 8.098, 17.013], [4.252, 0.29, 17.184], [0.474, 1.908, 20.717], [9.328, 8.363, 19.033], [5.88, 0.562, 14.655], [9.222, 3.32, 21.198], [2.142, 4.454, 17.077], [3.971, 1.909, 20.717], [5.727, 8.572, 21.19], [0.667, 8.41, 16.864], [3.976, 0.656, 22.3], [3.978, 9.688, 20.906], [9.19, 3.152, 19.116], [7.36, 6.888, 18.61], [0.474, 4.435, 20.907], [2.207, 8.388, 19.032], [0.259, 5.758, 16.9], [9.075, 9.555, 17.123], [4.489, 5.251, 14.138], [2.512, 7.66, 14.428], [7.274, 3.331, 12.344], [0.552, 6.75, 14.971], [9.215, 5.838, 18.901], [7.96, 2.947, 13.965], [6.115, 9.742, 12.718], [4.262, 7.064, 13.771], [7.096, 0.358, 17.195], [9.407, 0.66, 18.53], [3.062, 4.134, 13.863], [6.404, 6.712, 14.878], [9.47, 10.077, 13.866], [7.475, 5.35, 16.955], [4.971, 8.705, 14.146], [5.767, 9.179, 16.28], [0.464, 9.05, 14.086]]}, "notes_on_the_results": {"known_limit": "Where our DFT code holds a lanthanide's 4f shell in the core, it uses pslibrary's PAW files with an added f projector. That projector was set by agreement with VASP, so a repeat in VASP isn't wholly independent. "}, "run_times": ["melt and quench of 2 cells with the learned potential PET-MAD, 64 runs (164 atoms): 2,379 to 7,115 s each on 4 vCPUs (AMD EPYC, Intel Xeon).", "r²SCAN relaxation in our DFT code, 128 runs (164 atoms): 133 to 1,207 s each on 16 vCPUs (AMD EPYC, Intel Xeon).", "HSE06 single point in our DFT code, 4 runs (164 atoms): 446 to 975 s each on 16 vCPUs (AMD EPYC, Intel Xeon)."]}